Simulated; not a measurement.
{"formula": "Cs2CoS2", "space_group": "Ibam", "property": "electronic permittivity and Born charges", "method": {"name": "HSE06 perturbation theory, with the ions held, on the structure from r²SCAN+rVV10, in its magnetic order", "program": "dft", "known_error": "In our tests of HSE06 on 15 magnetic insulators, beside four in which it gave no value or didn't finish, the electronic permittivity was typically 6% from the measured one, and no crystal's mean error was much over 10%, except in two compounds of Eu, whose values were 20 and 51% too high."}, "notes": ["The indices and the reflectance, at normal incidence, hold well below the gap and above the vibrations, and the polarisability is by Clausius and Mossotti's relation. A single permittivity is a mean over directions, and the single index and the reflectance follow from the mean electronic permittivity. The principal indices are listed lowest first, and the birefringence is their spread.", "Tensors have x along a and y in the plane of a and b, and a Born tensor is that of the atom at its site's listed position, with a row for each direction of the field.", "The structure's stability wasn't tested in HSE06.", "The remaining notes are on the crystal's structure and ground state.", "Without a U, the gap in r²SCAN+rVV10 of a compound with moments on an open d shell can be several times too narrow.", "r²SCAN+rVV10 can choose the wrong magnetic order, or give one to a crystal that really has none."], "caution": "Some of these results are doubtful; see the notes after them.", "structure": {"cell": {"a": 7.165, "b": 13.72, "c": 6.248}, "sites": [["Cs", "8j", 0.163, 0.3493, 0], ["Co", "4a", 0, 0, 0.25], ["S", "8j", 0.1666, 0.0908, 0]], "relaxed_in": "r²SCAN+rVV10", "starting_structure": "a calculated one from the Materials Project"}, "values": {"electronic_permittivity": 4.01, "refractive_index": 2.0, "principal_refractive_indices": [1.92, 1.934, 2.143], "birefringence": 0.223, "reflectance_below_the_gap": 0.111, "electronic_polarisability_Å3_per_formula_unit": 18.3, "electronic_permittivity_tensor": [[3.74, 0, 0], [0, 3.68, 0], [0, 0, 4.59]], "born_charges_e": [{"site": "Cs", "mean": 1.28, "tensor": [[1.32, 0.28, 0], [0.16, 1.32, 0], [0, 0, 1.21]]}, {"site": "Co", "mean": 1.54, "tensor": [[1.07, 0, 0], [0, 1.05, 0], [0, 0, 2.51]]}, {"site": "S", "mean": -2.05, "tensor": [[-1.85, -0.48, 0], [-0.42, -1.84, 0], [0, 0, -2.47]]}]}, "ground_state": {"method": "r²SCAN+rVV10", "program": "dft", "energy_above_hull_meV_per_atom": 0, "magnetic_order": "antiferromagnetic"}, "notes_on_the_results": {"notes": ["Where the gap without exact exchange is narrow or closed, as it is here, HSE06's electronic permittivity can be far off."]}, "run_times": {"this_property": ["HSE06 single point (20 atoms, 18 k-points, spin-polarised): 46 s on 16 vCPUs (Intel Xeon).", "HSE06 DFPT permittivity and Born charges with their ground state (20 atoms, 18 k-points, further k-points of its own for the field's response, spin-polarised): 21 min on 32 vCPUs (Intel Xeon).", "Together these used 11 vCPU-hours."]}}